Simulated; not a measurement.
{"material": "amorphous Si₂₈Te₆₅Se₇", "family": "selector and phase-change alloys", "design": {"base": "Te", "second": "Se", "second_percent": 7, "third": "Si", "third_percent": 28, "fourth": null, "fourth_percent": 0}, "nominal_atomic_percent": {"Se": 7.0, "Si": 28.0, "Te": 65.0}, "method": "One cell of this glass, which learned potentials quenched from the melt and DFT then relaxed. One cell's values scatter about the glass's. The melts were cooled under a load, which was chosen to bring six trial glasses near their measured densities. So fast a quench leaves more disorder than a real glass has, and the composition may really crystallise or unmix. VASP then calculated the cells in r²SCAN+rVV10 at one k-point, without spin. A cell counts as relaxed if no force is over 0.15 eV/Å. A learned potential proposes how the ions follow a strain or a field, and directions in which it slides are pinned. That can leave one cell's modulus a fifth too high. The moduli are Voigt's averages, an upper bound. Neighbours are counted within 0.4 Å of the sum of their covalent radii but not across four-membered rings, and their means are over the atoms. The mean bond length averages each kind of bond's median. The formation energy is from the elements' crystals and molecules, whose runs had their own cutoff and k-meshes, with no correction. The electrons' responses are plain r²SCAN's. The spectrum is of independent electrons on a finer mesh, with the empty bands raised by HSE06's shift. Tauc's line is fitted where α is 100,000 to 400,000 per cm. The index is at 1550 nm, from that spectrum alone. The index leaves out the defects' absorption, below the Tauc gap or under 0.25 eV in r²SCAN. A nearly gapless cell's index can be a fifth from the others'.", "check_against_measurements": {"summary": "Against measurements on chalcogenide films and glasses, this method's mean error, and its root-mean-square error in a change, were: density 3% low and 4% (32 cases, and 1 with no value); Young's modulus 14% low and 20% (32 cases); index 7% high and 11% (18 cases); dielectric constant κ 4% high and 24% (8 cases, and 2 with no value); Tauc gap 22% low and 29% (27 cases). Over amorphous materials of all sorts, they were 1% high and 2% for 50 bond lengths, and 1% high and 13% for 53 coordination numbers. Between like materials the Tauc gap did no better than predicting no change. There were too few cases to judge dielectric constant κ. No formation energy or thermal conductivity was compared.", "properties": {"density": {"bar": "met", "least_change_taken_as_resolved": "10%"}, "Young's modulus": {"bar": "missed, with an error in a change of 20%, against a bar of 13% and 44% for predicting no change", "least_change_taken_as_resolved": "22%"}, "refractive index": {"bar": "missed, with an error in a change of 11%, against a bar of 3.5% and 22% for predicting no change", "least_change_taken_as_resolved": "13%"}, "mean bond length": {"bar": "missed, with an error in a change of 2.7% among films, against a bar of 2% and 22% for predicting no change", "least_change_taken_as_resolved": "4%"}, "mean coordination number": {"bar": "missed, with an error in a change of 13% (15% among films), against a bar of 10% and 69% for predicting no change", "least_change_taken_as_resolved": "17%"}}, "failed": {"Tauc gap, between like materials": "an error in a change of 29%, against a bar of 9% and 24% for predicting no change"}}, "atoms_in_the_cell": {"Se": 7, "Si": 28, "Te": 65}, "density_g_per_cm3": 4.472, "youngs_modulus_gpa": 14.14, "mean_coordination": 2.56, "mean_bond_length_angstrom": 2.544, "formation_energy_ev_per_atom": -0.008, "bulk_modulus_gpa": 12.312, "shear_modulus_gpa": 5.403, "failures": [], "structure_from_the_learned_potential": {"cubic_cell_side_angstrom": 15.297, "positions_angstrom": {"Se": [[12.823, 11.939, 3.13], [14.217, 3.918, 12.286], [12.127, 14.687, 1.033], [7.811, 9.11, 13.218], [5.193, 0.431, 12.992], [4.656, 12.085, 10.472], [1.731, 14.492, 13.52]], "Si": [[8.504, 7.531, 14.727], [11.485, 9.459, 14.771], [15.066, 11.633, 3.656], [14.884, 4.029, 14.533], [13.179, 0.741, 14.808], [14.319, 5.746, 2.846], [6.758, 13.415, 0.445], [0.296, 9.316, 3.453], [12.055, 0.621, 11.343], [8.775, 2.356, 11.511], [3.372, 13.936, 10.005], [3.193, 15.282, 11.958], [3.113, 1.089, 6.629], [6.424, 9.331, 7.744], [6.078, 3.853, 12.319], [8.251, 11.041, 14.355], [3.172, 11.154, 12.019], [7.59, 0.361, 3.072], [10.873, 14.006, 8.257], [1.318, 11.037, 10.613], [10.104, 10.109, 8.376], [8.941, 14.709, 5.794], [7.931, 8.261, 6.196], [13.698, 13.984, 2.513], [3.544, 9.368, 5.085], [0.5, 14.796, 5.492], [12.197, 2.816, 12.184], [4.273, 2.531, 12.984]], "Te": [[3.559, 3.35, 15.281], [11.389, 2.505, 14.536], [10.041, 8.376, 1.265], [13.803, 10.196, 0.218], [3.837, 3.469, 6.356], [15.264, 1.844, 0.437], [12.453, 6.885, 7.026], [0.21, 12.321, 6.05], [4.768, 10.941, 6.648], [7.845, 10.85, 9.205], [15.182, 8.855, 13.571], [1.966, 8.957, 1.588], [6.131, 3.973, 4.144], [13.439, 5.727, 0.465], [10.643, 11.716, 14.066], [5.261, 7.616, 9.174], [8.578, 15.103, 0.836], [8.558, 14.99, 8.3], [11.536, 11.888, 9.488], [1.751, 7.113, 10.8], [9.29, 1.551, 4.481], [8.321, 4.612, 2.398], [7.447, 11.18, 1.426], [12.664, 0.386, 8.902], [5.621, 6.305, 12.686], [6.772, 2.881, 10.082], [7.005, 13.685, 4.533], [10.026, 5.687, 4.244], [11.254, 8.034, 9.33], [1.033, 5.422, 8.627], [5.445, 1.661, 2.584], [2.755, 15.173, 4.439], [13.834, 0.477, 4.257], [13.277, 4.288, 4.595], [1.205, 8.605, 5.684], [2.943, 12.318, 14.185], [0.845, 3.777, 5.275], [9.633, 15.264, 11.752], [1.827, 5.228, 14.224], [8.394, 5.88, 6.905], [11.798, 7.823, 12.852], [4.622, 7.131, 4.72], [6.863, 12.821, 13.283], [0.729, 1.042, 7.526], [10.584, 3.874, 10.568], [0.734, 13.217, 1.918], [13.635, 14.603, 12.758], [4.655, 14.238, 1.455], [13.628, 5.002, 8.68], [3.522, 10.765, 2.97], [7.958, 3.066, 13.814], [2.141, 9.218, 9.048], [9.84, 5.911, 13.374], [2.379, 2.29, 11.341], [9.969, 9.749, 5.858], [6.477, 6.178, 0.16], [6.924, 8.359, 3.896], [3.661, 9.012, 13.057], [4.7, 15.088, 8.187], [14.345, 10.521, 11.527], [7.888, 6.799, 9.578], [11.092, 13.395, 5.859], [0.975, 13.264, 9.485], [13.406, 8.068, 3.475], [1.495, 5.344, 3.04]]}}, "structure_relaxed_by_dft": {"cubic_cell_side_angstrom": 15.294, "positions_angstrom": {"Se": [[12.835, 11.854, 3.125], [14.233, 3.997, 12.176], [12.232, 14.636, 0.943], [7.787, 9.174, 13.164], [5.232, 0.433, 12.855], [4.679, 12.091, 10.361], [1.82, 14.411, 13.687]], "Si": [[8.357, 7.573, 14.716], [11.382, 9.482, 14.85], [15.07, 11.471, 3.693], [14.967, 4.044, 14.388], [13.248, 0.803, 14.794], [14.277, 5.645, 2.63], [6.777, 13.508, 0.441], [0.363, 9.158, 3.51], [12.088, 0.713, 11.322], [8.806, 2.405, 11.507], [3.301, 13.92, 10.034], [3.163, 15.192, 12.019], [3.047, 0.966, 6.623], [6.451, 9.451, 7.755], [6.038, 3.862, 12.246], [8.241, 11.085, 14.342], [3.232, 11.166, 11.888], [7.585, 0.423, 3.107], [10.878, 14.004, 8.307], [1.212, 11.117, 10.795], [10.18, 10.14, 8.545], [8.881, 14.708, 5.848], [7.975, 8.262, 6.333], [13.747, 13.878, 2.455], [3.696, 9.359, 5.031], [0.465, 14.642, 5.5], [12.211, 2.899, 12.16], [4.268, 2.512, 12.929]], "Te": [[3.627, 3.292, 15.268], [11.44, 2.564, 14.544], [9.888, 8.397, 1.287], [13.717, 9.951, 0.43], [3.611, 3.435, 6.275], [15.282, 1.935, 0.466], [12.373, 7.128, 7.048], [0.195, 12.171, 6.088], [4.833, 11.015, 6.562], [7.893, 10.877, 9.279], [15.05, 8.614, 13.654], [1.968, 8.95, 1.558], [6.612, 4.23, 3.668], [13.612, 5.907, 0.189], [10.661, 11.752, 14.114], [5.077, 7.862, 9.14], [8.654, 15.125, 0.906], [8.552, 14.993, 8.356], [11.657, 11.938, 9.546], [1.512, 7.007, 10.848], [9.234, 1.593, 4.611], [8.835, 4.79, 2.141], [7.395, 11.235, 1.406], [12.621, 0.478, 8.872], [5.518, 6.329, 12.684], [6.83, 2.892, 10.026], [6.935, 13.733, 4.544], [10.598, 5.445, 4.245], [11.329, 8.069, 9.492], [0.918, 5.379, 8.651], [5.533, 1.797, 2.51], [2.731, 15.008, 4.447], [13.865, 0.387, 4.199], [12.82, 3.873, 3.751], [1.415, 8.425, 5.671], [3.066, 12.16, 14.176], [1.007, 3.689, 5.296], [9.68, 0.02, 11.791], [1.94, 5.181, 14.14], [8.177, 5.901, 7.196], [11.586, 7.93, 12.829], [4.766, 7.153, 4.536], [6.923, 12.903, 13.254], [0.7, 0.892, 7.534], [10.57, 3.952, 10.557], [0.792, 13.055, 1.973], [13.832, 14.814, 12.66], [4.652, 14.334, 1.376], [13.514, 4.968, 8.382], [3.515, 10.781, 2.939], [7.878, 3.083, 13.794], [1.261, 9.218, 9.156], [9.763, 5.904, 13.475], [2.259, 2.183, 11.438], [10.081, 9.682, 6.033], [6.255, 6.28, 0.083], [7.189, 8.29, 3.945], [3.443, 9.026, 13.087], [4.653, 15.123, 8.247], [14.71, 11.117, 12.538], [7.58, 6.833, 9.728], [11.042, 13.386, 5.904], [0.879, 13.281, 9.545], [13.478, 7.838, 3.65], [1.42, 5.046, 2.85]]}}, "run_times": ["melt and quench on a learned NEP in LAMMPS, and an anneal on PET-MAD-S 1.6, 6 runs (100 atoms): 985 to 1,109 s each on 4 vCPUs (AMD EPYC).", "r²SCAN+rVV10 relaxation in VASP, 6 runs (100 atoms): 670 to 1,442 s each on 16 vCPUs (AMD EPYC, Intel Xeon).", "r²SCAN response to a field in VASP, 4 runs (100 atoms): 1,415 to 3,661 s each on 16 vCPUs (AMD EPYC, Intel Xeon).", "r²SCAN+rVV10 force constants in VASP, 4 runs (100 atoms): 717 to 984 s each on 16 vCPUs (AMD EPYC, Intel Xeon).", "r²SCAN+rVV10 elastic constants in VASP, 6 runs (100 atoms): 938 to 1,477 s each on 16 vCPUs (AMD EPYC, Intel Xeon).", "HSE06 levels in VASP, 4 runs (100 atoms): 191 to 285 s each on 16 vCPUs (AMD EPYC, Intel Xeon).", "r²SCAN optical spectrum in VASP, 4 runs (100 atoms): 469 to 1,209 s each on 16 vCPUs (AMD EPYC, Intel Xeon)."]}